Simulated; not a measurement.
{"formula": "CdGa4P4S", "space_group": "R3m", "property": "point defect", "of": {"defect": "O on P's site", "site": ["P", "3a", 0, 0, 0.0516]}, "method": {"name": "HSE06 supercell at one k-point, with the atoms held where r²SCAN left them after a search in PBEsol, and corrected for its size", "program": "VASP 6.6.1, with our DFT code for the band gap and the permittivities, and pydefect 0.10.1 for the correction", "known_error": "Twenty donors' levels were 0.13 eV from measured ones on average, but the eight deeper than 0.1 eV were 0.3 off and the worst 1.2."}, "notes": ["Only the nearest neighbours are listed, so longer bonds may be left out.", "The remaining notes are on the crystal's structure and ground state.", "The gap in r²SCAN is typically 20 to 30% too narrow, by our tests."], "caution": "Some of these results are doubtful; see the notes after them.", "structure": {"cell": {"a": 3.885, "c": 48.454}, "sites": [["Cd", "3a", 0, 0, 0], ["Ga", "3a", 0, 0, 0.1969], ["Ga", "3a", 0, 0, 0.4007], ["Ga", "3a", 0, 0, 0.5947], ["Ga", "3a", 0, 0, 0.7988], ["P", "3a", 0, 0, 0.0516], ["P", "3a", 0, 0, 0.2459], ["P", "3a", 0, 0, 0.4497], ["P", "3a", 0, 0, 0.8478], ["S", "3a", 0, 0, 0.6421]], "relaxed_in": "r²SCAN", "starting_structure": "a calculated one, made by putting other elements into a structure from the Materials Project or the Crystallography Open Database and relaxing it with the learned potential PET-OMat"}, "values": {"host_band_gap_eV": 2.36, "stable_charges": [1, 0, -1], "transition_levels": [{"charges": "+1/0", "above_valence_band_eV": 1.38, "below_conduction_band_eV": 0.98}, {"charges": "0/-1", "above_valence_band_eV": 1.39, "below_conduction_band_eV": 0.97}]}, "ground_state": {"method": "r²SCAN", "program": "our DFT code", "energy_above_hull_meV_per_atom": 21, "magnetic_order": "none"}, "notes_on_the_results": {"notes": ["Charges from +1 to −1 were calculated, in a supercell of 70 atoms whose images lie 10.3 Å apart. There, at one mean-value k-point, away from Γ, VASP relaxed 13 defect structures with PBEsol, and then, with r²SCAN, the best at each charge that the defect held. A relaxation stops, often at its first step in the second functional, once it is predicted to gain under 4 meV more in the first or 8 meV in the second, and that gain is counted. One that runs out of steps may have up to 50 meV left. The size correction (after Kumagai and Oba) uses a static permittivity of 11.1 to 11.2 by axis. Of three sites it is on the one that is lowest at a charge of +1, by 0.19 and 0.21 eV in PBEsol. Its other charges were started only there, and on another site its levels may differ. Of the four sites that P has, only three were calculated.", "VASP then ran HSE06 on three of the defect's structures and on the perfect cell, with the atoms held. Those are the states that were stable in r²SCAN or might become so, and the hybrid hasn't tested any other charge. The valence-band top is the perfect cell's highest level, moved by r²SCAN's step from its k-point to the true top, and the gap of 2.4 eV is HSE06's by our DFT code.", "As the Fermi level rises through the gap, the defect's charge goes from +1 to 0, then −1. (+1/0) lies 1.38 eV above the valence-band top and 0.98 eV below the conduction-band bottom. (0/−1) lies 1.39 eV above the valence-band top and 0.97 eV below the conduction-band bottom.", "Counting from the valence-band top, the study from r²SCAN's energies, in the same gap, has (+1/0) at 1.28 eV; (0/−1) at 1.30 eV.", "At a charge of +1, it has 3 Ga at 2.14 to 2.16 Å and 1 Cd at 2.37 Å, where P had 3 Ga at 2.37 Å and 1 Cd at 2.50 Å. At a charge of 0, with one unpaired electron, it has 3 Ga at 2.10 Å and 1 Cd at 2.42 Å, where P had 3 Ga at 2.37 Å and 1 Cd at 2.50 Å, and lies 0.3 Å off the site. At a charge of −1, it has 2 Ga at 1.87 Å and 1 Cd at 2.49 Å, where P had 3 Ga at 2.37 Å and 1 Cd at 2.50 Å (of which 1 Ga is now 2.99 Å away), and lies 0.9 Å off the site, and one Cd atom has moved 0.9 Å towards the defect's site.", "The charge 0 is stable by only 0.01 eV, which is within this method's error, so it may not be stable at all."]}, "run_times": {"this_property": ["Our DFT code, r²SCAN single point (10 atoms, 49 k-points): 6 s on 4 vCPUs (Intel Xeon Platinum 8375C).", "Our DFT code, HSE06 single point with band energies (10 atoms, 49 k-points, bands at 1 k-point): 39 s on 16 vCPUs (AMD EPYC).", "Our DFT code, r²SCAN single point with band energies (10 atoms, 121 k-points, bands at 4 k-points): 23 s on 4 vCPUs (Intel Xeon Platinum 8259CL).", "Our DFT code, r²SCAN DFPT Γ-point phonons, permittivity and Born charges with their ground state (10 atoms, 100 k-points, 675-point k-mesh for the density and further k-points of its own for the field's response): 76 s on 16 vCPUs (Intel Xeon).", "pydefect, finite-size charge corrections, 14 runs: 2 to 4 s each on 4 vCPUs (AMD EPYC), summing to 35 s.", "Its runs, timed or not, include those on the perfect crystal, and the semilocal search for the defect's structures."]}}